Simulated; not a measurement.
{"formula": "K3Sc2InO6", "space_group": "C2/m", "property": "band gap", "method": {"name": "HSE06, without phonons or spin–orbit coupling, but for the values that name the coupling", "program": "dft", "known_error": "In our tests on crystals other than halides to which it gave 4 to 6 eV, HSE06 missed 14 measured band gaps by 0.4 eV on average, nearly always too narrow, and 28 edges of absorption by as much, either way."}, "notes": ["Coordinates of k are in the reciprocal axes of the conventional cell."], "values": {"band_gap_eV": 5.17, "gap_type": "indirect", "valence_top_at": "zone-boundary point k = (0, 1, 0.5)", "conduction_bottom_at": "Γ", "least_direct_gap_eV": 5.29, "least_direct_gap_at": "Γ", "band_gap_with_spin_orbit_eV": 5.17}, "structure": {"cell": {"a": 5.619, "b": 9.731, "c": 6.4, "beta": 107.01}, "sites": [["K", "2a", 0, 0, 0], ["K", "4g", 0, 0.3346, 0], ["Sc", "4h", 0, 0.1668, 0.5], ["In", "2d", 0, 0.5, 0.5], ["O", "4i", 0.2181, 0, 0.6811], ["O", "8j", 0.2316, 0.3288, 0.6815]], "relaxed_in": "r²SCAN", "starting_structure": "a calculated one from the Alexandria database"}, "ground_state": {"method": "r²SCAN", "program": "dft", "energy_above_hull_meV_per_atom": 20, "band_gap_eV": 4.24, "magnetic_order": "none"}, "notes_on_the_results": {"notes": ["Spin–orbit coupling doesn't change the gap in r²SCAN on this structure, and so is taken not to change HSE06's."]}, "run_times": {"this_property": ["HSE06 single point with band energies (12 atoms, 36 k-points, bands at 7 k-points): 25 s on 16 vCPUs (Intel Xeon).", "r²SCAN+SOC single point with band energies (12 atoms, 63 k-points, with a search for the band edges over many further k-points): 17 s on 16 vCPUs (Intel Xeon).", "Together these used 11 vCPU-minutes.", "Of these, the runs added for a study of the band edges with spin–orbit coupling (methods run: r²SCAN+SOC) used 4.5 vCPU-minutes.", "A calculation may also rest on runs that weren't added for it."]}}